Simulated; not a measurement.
{"title": "C₂H₂(g) → C₂H₂*, at the two atoms of one dimer (bare Ge and bare Ge) on otherwise H-covered Ge(001)-2×1", "sort": "addition to dangling bonds", "process": "epitaxy on Ge from the vapour, or its doping, pretreatment or contamination", "equation": "C₂H₂(g) → C₂H₂*", "surface": "H-covered Ge(001)-2×1: rows of dimers, eight to a cell. Each dangling bond bears H, except at the reacting site. The site is the two atoms of one dimer (Ge and Ge), which are bare. What it costs to uncover a site isn't counted. In the equation, * marks a group on the surface.", "molecules": ["acetylene"], "series": [{"series": "addition to dangling bonds, as the reaction changes (crystal: Ge; face: (001)-2×1; cover of the other sites: H; at the two atoms of one dimer (bare Ge and bare Ge))", "what_changes": "the reaction", "here": "C₂H₂(g) → C₂H₂*"}, {"series": "addition to dangling bonds, as the crystal changes (reaction: C₂H₂(g) → C₂H₂*; face: (001)-2×1; cover of the other sites: H; site: the two atoms of one dimer)", "what_changes": "the crystal", "here": "Ge, at the two atoms of one dimer (bare Ge and bare Ge)"}, {"series": "addition to dangling bonds, as the cover of the other sites changes (reaction: C₂H₂(g) → C₂H₂*; crystal: Ge; face: (001)-2×1; at the two atoms of one dimer (bare Ge and bare Ge))", "what_changes": "the cover of the other sites", "here": "H"}], "method": {"slab": "The slab has 7 atomic layers, and was built at the bulk's r²SCAN+rVV10 lattice constants. Its lowest two layers are held, as is the underside's ending of H. The top's reconstruction and cover were chosen, and weren't tested against others. For this record DFT relaxed all but the 64 held atoms of the slab's 158 (Ge₁₁₂H₄₆), in a periodic cell of 16.00 by 16.00 Å at 90° (2.56 nm²) that is 25 Å high.", "dft": "Plane-wave PAW DFT in our DFT code, with a cutoff of 510 eV (around which the plane waves fade out), the single k-point (0.25, 0.25), Gaussian smearing of 0.02 eV and a dipole correction. Each gas is one molecule in a box, at the same cutoff. Structures were converged on r²SCAN+rVV10's own forces, to 0.03 eV/Å unless a doubt says otherwise, by our optimiser, in which a learned potential only chooses the next point. Each energy is then a single point with a search for lower electronic states, magnetic ones included. The values in HSE06-D3(BJ), rev-vdW-DF2 and RPBE are such single points on r²SCAN+rVV10's structures, and not those methods' own minima or saddles. RPBE has no dispersion term, so can put a state that dispersion binds, as it does a large adsorbed molecule, far too high.", "search": "Paths were searched with the potential PET-MAD (PET-MAD-S 1.6, learned from r²SCAN without spin), with D3(BJ) added. From 1 choice of reacting atoms it relaxed 100 poses with the bonds half made, tried to climb from 7 of them to saddles, and drove the bonds from 10 other starts, and found 11 paths, repeats included. One of the lowest paths was then tried in DFT. Each saddle has a negative curvature in DFT, and was followed down on both sides. A lower path, or another reaction altogether, may exist. Any barrier between the gas and the path's start wasn't searched for in DFT.", "clusters": "A value “on a cluster” is the slab's in HSE06-D3(BJ), plus the named method's less HSE06-D3(BJ)'s on C2H14Ge9, which is cut from each structure around the reacting atoms, with H on its 12 cut bonds. A gas is its own cluster. Those runs are our DFT code's, all-electron and scalar-relativistic, with the functionals in x2c-TZVPPall with added diffuse functions, and with no counterpoise correction. Whatever the cluster leaves out, such as most of a molecule's binding by dispersion, stays the hybrid's. As a test of the cut, the change from r²SCAN+rVV10 to HSE06-D3(BJ) in the barrier differs by 0.02 eV between cluster and slab, or 11% of that value.", "zero_point_terms": "They are harmonic, from the vibrations of 10 atoms at and around the reacting bonds, with all the others held. Each is for r²SCAN+rVV10's own states, and needn't suit a method whose value is between others.", "warnings": "The optimiser's points go through the program's interface for dynamics, which can warn of a trajectory's energy whenever the search jumps to an unrelated structure. A real change of electronic state at a given structure shows against its single point, and is then listed as a doubt."}, "known_errors": ["This sort of step missed our check against measurements. Against the measured activation energy of acetylene's sticking on Si(001), with zero-point terms added and the lowest of our mechanisms, r²SCAN+rVV10 was 0.50 eV too low (311% of its size). On the same structures the error was 0.48 eV (302%) in HSE06-D3(BJ), 0.41 eV (255%) in rev-vdW-DF2, 0.01 eV (6%) in RPBE. An apparent activation energy of sticking is only a rough measure of the saddle's energy from the gas.", "In 94 random steps of this kind, a second search with two to four times the tries found a path more than 0.1 eV lower, or one with no barrier, in 6, where barriers averaged 1.0 eV. Six slower ones hadn't ended, and neither search can find a mechanism that wasn't among its routes.", "On our structures, mostly of non-metals, VASP's single points repeated 133 of r²SCAN+rVV10's barriers to 0.008 eV on average (1% of their mean size), and 159 reaction energies to 0.012 eV (1%). A finer k-mesh moved such values by under 0.01 eV on average (under 1%), and by 0.17 eV at most.", "Energies are electronic ones, extrapolated to no smearing, with no zero-point, thermal or entropy terms and no spin–orbit coupling. They hold for this slab and coverage, and the slab's size wasn't varied for this case."], "reacting_bonds": {"site_and_mechanism": "one C atom bonds to each site", "bonds_to_form": ["C159–Ge11", "C160–Ge12"]}, "outcome": "One saddle was found on the path.", "values": [{"quantity": "barrier", "definition": "The energy of the saddle less that of the path's start.", "eV": {"r²SCAN+rVV10": 0.18, "HSE06-D3(BJ)": 0.28, "rev-vdW-DF2": 0.21, "RPBE": 0.2, "ωB97M-V on a cluster": 0.48}, "agreement": "The slab's 3 methods with dispersion span 0.10 eV, or 56% of r²SCAN+rVV10's value.", "zero_point_term_to_add_eV": {"r²SCAN+rVV10": -0.02}}, {"quantity": "saddle's energy from the gas", "definition": "The energy of the saddle less that of the reactants apart. It's negative where the saddle lies below the gas's level.", "eV": {"r²SCAN+rVV10": -0.31, "HSE06-D3(BJ)": -0.25, "rev-vdW-DF2": -0.21, "RPBE": 0.18, "ωB97M-V on a cluster": -0.06}, "agreement": "The slab's 3 methods with dispersion agree on the sign, and span 0.10 eV, or 32% of r²SCAN+rVV10's value. RPBE, without dispersion, has the opposite sign to r²SCAN+rVV10.", "zero_point_term_to_add_eV": {"r²SCAN+rVV10": 0.0}}, {"quantity": "reverse barrier", "definition": "The energy of the saddle less that of the path's end.", "eV": {"r²SCAN+rVV10": 1.85, "HSE06-D3(BJ)": 1.95, "rev-vdW-DF2": 1.54, "RPBE": 1.53, "ωB97M-V on a cluster": 2.0}, "agreement": "The slab's 3 methods with dispersion span 0.41 eV, or 22% of r²SCAN+rVV10's value.", "zero_point_term_to_add_eV": {"r²SCAN+rVV10": -0.12}}, {"quantity": "adsorption energy", "definition": "The energy of the path's start less that of the reactants apart. It's negative where the gas binds, before it reacts. Only places near the reacting sites were searched.", "eV": {"r²SCAN+rVV10": -0.49, "HSE06-D3(BJ)": -0.53, "rev-vdW-DF2": -0.41, "RPBE": -0.02, "ωB97M-V on a cluster": -0.55}, "agreement": "The slab's 3 methods with dispersion agree on the sign, and span 0.12 eV, or 24% of r²SCAN+rVV10's value.", "zero_point_term_to_add_eV": {"r²SCAN+rVV10": 0.02}}, {"quantity": "reaction energy", "definition": "The energy of the path's end less that of the reactants apart. It's negative where the step releases energy. The product is the minimum in which this path ends, and may not be the lowest.", "eV": {"r²SCAN+rVV10": -2.16, "HSE06-D3(BJ)": -2.21, "rev-vdW-DF2": -1.75, "RPBE": -1.36, "ωB97M-V on a cluster": -2.06}, "agreement": "The slab's 3 methods with dispersion agree on the sign, and span 0.46 eV, or 21% of r²SCAN+rVV10's value. RPBE, without dispersion, has the same sign as r²SCAN+rVV10.", "zero_point_term_to_add_eV": {"r²SCAN+rVV10": 0.12}}], "rate_constants": {"about": "log₁₀ of rates in s⁻¹ over one saddle at one site, by harmonic transition-state theory. Each takes its method's energies, and r²SCAN+rVV10's quantum vibrations of the atoms that the zero-point terms cover, with those under 50 cm⁻¹ raised to that. The spread is that of the methods with dispersion. It isn't the whole error, since tunnelling, other paths, anharmonic motion and the other atoms' entropy are left out. None is given where a barrier is too low for the theory, or from a molecule that the method binds by under 3kT. They haven't been checked against measurements, and aren't rates of growth or etching.", "tables": [{"of": "From the gas over the saddle. It's for a free site and an ideal gas at 1 Torr, and holds while adsorbed molecules mostly desorb again. None is given where they would mostly fill the site.", "rates": [{"celsius": 300, "log10_per_second": {"r²SCAN+rVV10": null, "HSE06-D3(BJ)": 4.7, "rev-vdW-DF2": 4.3, "RPBE": 0.9, "ωB97M-V on a cluster": 3.0}}, {"celsius": 400, "log10_per_second": {"r²SCAN+rVV10": 4.8, "HSE06-D3(BJ)": 4.4, "rev-vdW-DF2": 4.1, "RPBE": 1.2, "ωB97M-V on a cluster": 3.0}, "spread_in_decades": 1.8}, {"celsius": 500, "log10_per_second": {"r²SCAN+rVV10": 4.6, "HSE06-D3(BJ)": 4.2, "rev-vdW-DF2": 4.0, "RPBE": 1.5, "ωB97M-V on a cluster": 3.0}, "spread_in_decades": 1.6}]}, {"of": "From the path's start over the saddle. The molecule can desorb instead, so this doesn't rank gases by how readily they react.", "rates": [{"celsius": 300, "log10_per_second": {"r²SCAN+rVV10": 10.5, "HSE06-D3(BJ)": 9.6, "rev-vdW-DF2": 10.3, "RPBE": null, "ωB97M-V on a cluster": 7.9}, "spread_in_decades": 2.6}, {"celsius": 400, "log10_per_second": {"r²SCAN+rVV10": 10.7, "HSE06-D3(BJ)": 10.0, "rev-vdW-DF2": 10.5, "RPBE": null, "ωB97M-V on a cluster": 8.5}, "spread_in_decades": 2.2}, {"celsius": 500, "log10_per_second": {"r²SCAN+rVV10": 10.9, "HSE06-D3(BJ)": 10.2, "rev-vdW-DF2": 10.7, "RPBE": null, "ωB97M-V on a cluster": 8.9}, "spread_in_decades": 2.0}]}, {"of": "Backwards from the path's end over the saddle.", "rates": [{"celsius": 300, "log10_per_second": {"r²SCAN+rVV10": -1.1, "HSE06-D3(BJ)": -2.0, "rev-vdW-DF2": 1.6, "RPBE": 1.7, "ωB97M-V on a cluster": -2.4}, "spread_in_decades": 4.0}, {"celsius": 400, "log10_per_second": {"r²SCAN+rVV10": 1.3, "HSE06-D3(BJ)": 0.5, "rev-vdW-DF2": 3.6, "RPBE": 3.7, "ωB97M-V on a cluster": 0.2}, "spread_in_decades": 3.4}, {"celsius": 500, "log10_per_second": {"r²SCAN+rVV10": 3.1, "HSE06-D3(BJ)": 2.4, "rev-vdW-DF2": 5.1, "RPBE": 5.1, "ωB97M-V on a cluster": 2.1}, "spread_in_decades": 3.0}]}]}, "states": {"about": "All of these are r²SCAN+rVV10's, unless a key names another method. An atom's number is its place in the cell, and a bonded neighbour is any atom within about 1.3 times the sum of the covalent radii, which at a saddle can be a mere contact. Energies count from the surface before the step, with any arriving gas far away. An imaginary wavenumber is from DFT's curvature along a direction that the optimiser's model gave, so its size is a lower limit. Stiff vibrations are the harmonic ones above 1300 cm⁻¹, of the atoms around the reacting bonds alone. Bader's charges are left out where their basins were doubtful, and on a slab with covalent bonds between like atoms, where their signs can mislead. Löwdin's are on another scale, and are too positive by the electrons that their orbitals miss, as their mean shows. A slab's gap and edges are those of the whole thin slab at its k-points, surface states and underside included, so they aren't the material's own. Those points omit Γ, so they can overstate even the slab's gap, and serve only to compare states. Where a molecule has no bound empty level, its LUMO is a state of its box. The dipole is the whole cell's, and is positive where its positive end is on top.", "in_order": [{"state": "the surface before the step", "is": "a minimum", "bonded_neighbours_Å": {"Ge11": "Ge23 2.43, Ge27 2.44, Ge12 2.50", "Ge12": "Ge11 2.50, Ge28 2.52, Ge24 2.52"}, "loewdin_charges_e": {"Ge11": 0.21, "Ge12": -0.1, "mean of all atoms": 0.03}, "gap_eV": {"r²SCAN+rVV10": 1.12, "HSE06-D3(BJ)": 1.5}, "band_edges_from_the_vacuum_eV": {"r²SCAN+rVV10": {"highest_filled": -5.08, "lowest_empty": -3.97}, "HSE06-D3(BJ)": {"highest_filled": -5.24, "lowest_empty": -3.74}}, "dipole_e_Å": 0.15}, {"state": "the arriving gas", "is": "a molecule of C₂H₂", "stiff_vibrations_per_cm": [2062, 3416, 3518], "bonded_neighbours_Å": {"C159": "H162 1.06, C160 1.20", "C160": "H161 1.06, C159 1.20"}, "loewdin_charges_e": {"C159": -0.16, "C160": -0.16, "mean of all atoms": 0.05}, "homo_lumo_gap_eV": {"r²SCAN+rVV10": 7.35, "HSE06-D3(BJ)": 7.76}}, {"state": "the path's start", "is": "a minimum", "energy_eV": -0.49, "lengths_Å": {"C159–Ge11": 2.5, "C160–Ge12": 3.58}, "stiff_vibrations_per_cm": [1971, 3350, 3449], "bonded_neighbours_Å": {"Ge11": "Ge23 2.46, Ge27 2.46, Ge12 2.60", "Ge12": "Ge28 2.53, Ge24 2.53, Ge11 2.60", "C159": "H162 1.07, C160 1.21", "C160": "H161 1.07, C159 1.21"}, "loewdin_charges_e": {"Ge11": 0.26, "Ge12": -0.15, "C159": -0.1, "C160": -0.1, "mean of all atoms": 0.03}, "gap_eV": {"r²SCAN+rVV10": 1.71, "HSE06-D3(BJ)": 2.1}, "dipole_e_Å": 0.46}, {"state": "the saddle", "is": "a saddle", "energy_eV": -0.31, "lengths_Å": {"C159–Ge11": 2.13, "C160–Ge12": 3.03}, "imaginary_wavenumber_per_cm": 195, "stiff_vibrations_per_cm": [1786, 3251, 3431], "bonded_neighbours_Å": {"Ge11": "C159 2.13, Ge27 2.46, Ge23 2.46, Ge12 2.56", "Ge12": "Ge28 2.51, Ge24 2.51, Ge11 2.56", "C159": "H162 1.08, C160 1.24, Ge11 2.13", "C160": "H161 1.07, C159 1.24"}, "loewdin_charges_e": {"Ge11": 0.28, "Ge12": -0.17, "C159": -0.23, "C160": -0.04, "mean of all atoms": 0.03}, "gap_eV": {"r²SCAN+rVV10": 1.11, "HSE06-D3(BJ)": 1.45}, "dipole_e_Å": 0.52}, {"state": "the path's end", "is": "a minimum", "energy_eV": -2.16, "lengths_Å": {"C159–Ge11": 1.98, "C160–Ge12": 1.98}, "stiff_vibrations_per_cm": [1506, 3100, 3128], "bonded_neighbours_Å": {"Ge11": "C159 1.98, Ge27 2.44, Ge23 2.44, Ge12 2.47", "Ge12": "C160 1.98, Ge24 2.44, Ge28 2.44, Ge11 2.47", "C159": "H162 1.09, C160 1.34, Ge11 1.98", "C160": "H161 1.09, C159 1.34, Ge12 1.98"}, "loewdin_charges_e": {"Ge11": 0.23, "Ge12": 0.23, "C159": -0.3, "C160": -0.3, "mean of all atoms": 0.03}, "gap_eV": {"r²SCAN+rVV10": 1.82, "HSE06-D3(BJ)": 2.21}, "dipole_e_Å": 0.34}]}, "structures": {"about": "Positions in Å of the reacting groups and the atoms that hold them, with the vacuum along +z. The slab is periodic in its plane, so two bonded atoms may be printed a cell apart. The minima and saddles are r²SCAN+rVV10's.", "the path's start": "Ge11 8.97 8.00 15.11; Ge12 11.47 8.00 15.77; Ge23 8.11 5.96 14.04; Ge24 11.87 6.12 14.13; Ge27 8.11 10.04 14.04; Ge28 11.87 9.88 14.13; C159 7.30 7.99 16.98; C160 8.37 8.00 17.55; H161 9.28 8.00 18.11; H162 6.31 7.99 16.58", "the saddle": "Ge11 8.93 8.00 15.15; Ge12 11.43 8.00 15.69; Ge23 8.11 5.96 14.04; Ge24 11.89 6.10 14.12; Ge27 8.11 10.04 14.04; Ge28 11.89 9.91 14.12; C159 8.14 8.00 17.12; C160 9.22 8.00 17.74; H161 10.11 8.00 18.33; H162 7.07 8.00 17.25", "the path's end": "Ge11 8.77 8.00 15.24; Ge12 11.24 8.00 15.25; Ge23 8.08 5.97 14.09; Ge24 11.92 5.97 14.09; Ge27 8.09 10.03 14.09; Ge28 11.92 10.03 14.09; C159 9.33 8.00 17.15; C160 10.67 8.00 17.15; H161 11.29 8.00 18.04; H162 8.72 8.00 18.04"}, "run_times": ["relaxations with the learned potential PET-MAD and D3(BJ) (158 atoms): 27 s on 8 vCPUs (Intel Xeon).", "search for the step's paths with the learned potential PET-MAD and D3(BJ) (162 atoms): 3,343 s on 16 vCPUs (AMD EPYC).", "r²SCAN+rVV10 relaxation in our DFT code, with the learned potential PET-MAD choosing the steps, 3 runs (158 to 162 atoms): 154 to 407 s each on 16 vCPUs (AMD EPYC, Intel Xeon).", "r²SCAN+rVV10 single point in our DFT code, with a search for lower electronic states, 6 runs (158 to 162 atoms): 302 to 709 s each on 16 vCPUs (AMD EPYC, Intel Xeon).", "r²SCAN+rVV10 relaxation of a molecule in our DFT code, with the learned potential PET-MAD choosing the steps (4 atoms): 30 s on 8 vCPUs (AMD EPYC).", "r²SCAN+rVV10 single point of a molecule in our DFT code, with a search for lower electronic states (4 atoms): 27 s on 8 vCPUs (AMD EPYC).", "r²SCAN+rVV10 search for saddles and their ends in our DFT code, with the learned potential PET-MAD choosing the steps (162 atoms): 1,943 s on 16 vCPUs (Intel Xeon).", "rev-vdW-DF2 single point of a molecule in our DFT code, with a search for lower electronic states (4 atoms): 10 s on 8 vCPUs (AMD EPYC).", "RPBE single point of a molecule in our DFT code, with a search for lower electronic states (4 atoms): 5 s on 8 vCPUs (AMD EPYC).", "HSE06-D3(BJ) single point of a molecule in our DFT code, with a search for lower electronic states (4 atoms): 11 s on 8 vCPUs (AMD EPYC).", "rev-vdW-DF2 single point in our DFT code, with a search for lower electronic states (158 atoms): 261 s on 16 vCPUs (AMD EPYC).", "RPBE single point in our DFT code, with a search for lower electronic states (158 atoms): 189 s on 16 vCPUs (AMD EPYC).", "HSE06-D3(BJ) single point in our DFT code, with a search for lower electronic states (158 atoms): 35 s on one H200.", "rev-vdW-DF2 single points on 3 structures in our DFT code, with a search for lower electronic states (162 atoms): 596 s on 16 vCPUs (AMD EPYC).", "RPBE single points on 3 structures in our DFT code, with a search for lower electronic states (162 atoms): 522 s on 16 vCPUs (AMD EPYC).", "HSE06-D3(BJ) single points on 3 structures in our DFT code, with a search for lower electronic states (162 atoms): 115 s on one H100.", "r²SCAN+rVV10 force constants by finite differences in our DFT code, 4 runs (158 to 162 atoms): 1,258 to 5,056 s each on 16 vCPUs (AMD EPYC, Intel Xeon, Intel Xeon 6975P-C).", "r²SCAN+rVV10 force constants by finite differences in our DFT code (4 atoms): 42 s on 8 vCPUs (AMD EPYC).", "single points of a molecule or a capped cluster in HSE06-D3(BJ), ωB97M-V, r²SCAN+rVV10, in a triple-zeta basis, in our DFT code, 2 runs (4 to 21 atoms): 3 to 43 s each on 8 vCPUs (AMD EPYC).", "single points of a molecule or a capped cluster in HSE06-D3(BJ), ωB97M-V, r²SCAN+rVV10, in a triple-zeta basis, in our DFT code, 3 runs (25 atoms): 31 to 64 s each on 16 vCPUs (AMD EPYC, Intel Xeon)."]}